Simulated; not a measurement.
{"formula": "SnO", "space_group": "Pmn2_1", "property": "point defect", "of": {"defect": "Mg on Sn's site"}, "method": {"name": "DD-RSH-CAM supercell at one k-point, with the atoms held where r²SCAN+rVV10 left them after a search in PBEsol, and corrected for its size", "program": "VASP 6.6.1, with our DFT code for the band gap and the permittivities, and pydefect 0.10.1 for the correction"}, "notes": ["Charges from +2 to −2 were calculated, in a supercell of 48 atoms whose images lie 9.9 Å apart. There, at one mean-value k-point, away from Γ, VASP relaxed 15 defect structures with PBEsol, and then, with r²SCAN+rVV10, the best at each charge that the defect held. A relaxation stops, often at its first step in the second functional, once it is predicted to gain under 4 meV more in the first or 8 meV in the second, and that gain is counted. One that runs out of steps may have up to 50 meV left. The size correction (after Kumagai and Oba) uses a static permittivity of 9.5 to 13.9 by axis.", "An electron that might trap itself beside it wasn't sought. Only the nearest neighbours are listed, so longer bonds may be left out.", "In our tests on nine oxides of Zn, Cd or main-group metals, DD-RSH-CAM's gap was always wider than the measured one, by 0.7 eV on average. So this gap may be too wide, and levels may lie nearer one edge or both than is given.", "The remaining notes are on the crystal's structure and ground state.", "A real form can lie above another if it is made at high pressure or temperature. DFT can also misrank two forms, as r²SCAN puts rutile above anatase, and hcp Co above bcc.", "The gap in r²SCAN+rVV10 is typically 20 to 30% too narrow, by our tests."], "caution": "The crystal's structure or ground state is in some doubt; see the notes after the results.", "structure": {"cell": {"a": 3.303, "b": 5.757, "c": 4.001}, "sites": [["Sn", "2a", 0, 0.2295, 0], ["O", "2a", 0, 0.8936, 0.2156]], "relaxed_in": "r²SCAN+rVV10", "starting_structure": "a calculated one from the Materials Project"}, "values": {"host_band_gap_eV": 2.41, "stable_charges": [0], "transition_levels": []}, "ground_state": {"method": "r²SCAN+rVV10", "program": "our DFT code", "energy_above_hull_meV_per_atom": 130, "magnetic_order": "none"}, "notes_on_the_results": {"notes": ["VASP then ran DD-RSH-CAM on one of the defect's structures and on the perfect cell, with the atoms held. Those are the states that were stable in r²SCAN or might become so, and the hybrid hasn't tested any other charge. The valence-band top is the perfect cell's highest level, moved by r²SCAN's step from its k-point to the true top, and the gap of 2.4 eV is DD-RSH-CAM's by our DFT code. These values leave out spin–orbit coupling, which narrows the ground state's gap by 0.08 eV. DD-RSH-CAM's share of exact exchange falls from 100% at short range to 16% at long range, which is the inverse of the crystal's electronic permittivity, and is half way between at 0.4 Å.", "The defect is neutral at every Fermi level, with no level found in the gap. No positive state was found to be stable in the gap. No negative state was found to be stable in the gap.", "Counting from the valence-band top, the study from r²SCAN+rVV10's energies, in HSE06's gap of 2.1 eV, has no level in the gap.", "At a charge of 0, it has 3 O at 1.91 Å, where Sn had 3 O at 2.12 Å, and lies 0.8 Å off the site.", "The remaining notes are on the crystal's structure and ground state.", "Another structure of this formula, a measured one (COD 1100021) in space group P4/nmm, lies 91 meV per atom below the crystal."], "on_the_method": {"known_error": "This sort of defect wasn't checked systematically, but donors' levels deeper than 0.1 eV were 0.4 eV from measured ones on average, and anion vacancies' 0.2 eV."}}, "run_times": {"this_property": ["Our DFT code, r²SCAN DFPT permittivity and Born charges with their ground state (4 atoms, 180 k-points, further k-points of its own for the field's response): 14 s on 4 vCPUs (AMD EPYC).", "Our DFT code, RPA@r²SCAN dielectric matrix at one q-point with its ground state (4 atoms, 8 k-points, 683 empty bands, 150 eV screening cutoff): 20 s on 4 vCPUs (Intel Xeon).", "Our DFT code, DD-RSH-CAM single point (4 atoms, 120 k-points): 15 s on 16 vCPUs (AMD EPYC).", "Our DFT code, DD-RSH-CAM's screened stand-in single point with band energies (4 atoms, 120 k-points, bands at 5 k-points): 33 s on 16 vCPUs (AMD EPYC).", "Our DFT code, r²SCAN single point, 2 runs (4 atoms): 3 s (120 k-points) and 7 s (490 k-points) on 4 vCPUs (Intel Xeon 6975P-C).", "Our DFT code, r²SCAN single point with band energies, 3 runs (4 atoms, 120 k-points): from 3 s (bands at 20 k-points) to 8 s (bands at 151 k-points) on 4 vCPUs, summing to 15 s.", "Our DFT code, HSE06 single point with band energies (4 atoms, 120 k-points, bands at 5 k-points): 32 s on 16 vCPUs (AMD EPYC).", "Our DFT code, r²SCAN single point with band energies (4 atoms, 315 k-points, bands at 4 k-points): 5 s on 4 vCPUs (AMD EPYC).", "Our DFT code, r²SCAN DFPT Γ-point phonons, permittivity and Born charges with their ground state (4 atoms, 180 k-points, further k-points of its own for the field's response): 30 s on 4 vCPUs (Intel Xeon 6975P-C).", "pydefect, finite-size charge corrections, 13 runs: 2 to 4 s each on 4 vCPUs (Intel Xeon), summing to 38 s.", "Its runs, timed or not, include those on the perfect crystal, and the semilocal search for the defect's structures."]}}